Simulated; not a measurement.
{"material": "amorphous Ta₇₅Al₂₅ oxide", "nominal_atomic_percent": {"Al": 7.69, "O": 69.23, "Ta": 23.08}, "how_its_cells_were_made": "The learned potential PET-MAD-S 1.6 cooled 6 melts of about 104 atoms (starting temperature 4000 to 4400 K) at 88 to 97 K/ps, with its pressure corrected to DFT's, to 45% of their starting temperature, and then to 300 K in a few ps. VASP, in r²SCAN+rVV10 without spin, then relaxed each glass's atoms and volume at 0 K. Springs kept the hot anions from pairing. So fast a quench leaves more disorder than a real glass has, and the composition may really crystallise or unmix.", "cell": "Number 6 of 6. One cell's values scatter about the glass's.", "atoms_in_the_cell": {"Al": 8, "O": 72, "Ta": 24}, "structure": {"method": "A learned potential's quench, last relaxed in r²SCAN+rVV10 by our DFT code.", "cubic_cell_side_angstrom": 11.3, "positions_angstrom": {"Al": [[5.57, 3.39, 6.09], [3.75, 0.64, 5.72], [5.08, 6.13, 9.83], [1.08, 9.78, 3.86], [1.46, 1.36, 3.9], [0.03, 0.45, 10.46], [9.38, 7.06, 4.99], [4.48, 2.13, 3.53]], "O": [[8.15, 4.37, 8.93], [1.28, 1.25, 2.15], [0.38, 2.14, 10.83], [5.71, 1.7, 2.34], [8.35, 6.2, 0.12], [7.28, 9.63, 6.54], [5.63, 1.35, 9.62], [4.82, 4.84, 5.56], [11.24, 6.07, 0.11], [2.33, 1.0, 6.74], [8.2, 5.95, 5.75], [6.73, 10.06, 9.4], [1.93, 7.25, 9.8], [3.59, 10.13, 5.49], [5.81, 7.73, 10.0], [6.09, 4.69, 10.11], [11.11, 3.72, 1.9], [10.79, 8.63, 9.51], [5.91, 4.96, 1.28], [1.62, 5.11, 6.75], [0.25, 0.33, 8.74], [3.58, 10.68, 9.34], [10.74, 1.75, 6.6], [9.63, 5.76, 3.74], [9.56, 3.92, 11.11], [6.54, 5.78, 3.68], [1.31, 4.66, 9.74], [7.91, 2.11, 7.85], [8.22, 8.34, 9.96], [0.88, 2.88, 4.41], [3.91, 5.8, 8.53], [10.66, 6.8, 6.17], [4.29, 2.98, 0.27], [11.11, 9.84, 6.84], [3.89, 3.66, 2.98], [4.79, 8.49, 3.88], [7.07, 2.64, 11.18], [8.62, 0.65, 5.55], [7.93, 9.12, 1.2], [5.06, 8.69, 1.02], [5.13, 0.17, 6.82], [9.0, 8.67, 4.54], [9.92, 11.22, 0.13], [4.03, 6.36, 2.72], [0.8, 11.27, 4.79], [6.3, 10.46, 4.36], [0.95, 5.57, 4.02], [10.14, 6.29, 8.89], [1.27, 10.72, 11.16], [3.17, 1.02, 3.96], [3.18, 6.94, 5.31], [4.87, 2.08, 5.25], [6.97, 6.49, 8.1], [2.04, 4.68, 0.99], [8.78, 10.88, 3.02], [7.25, 3.42, 5.45], [3.86, 6.03, 11.22], [10.26, 8.35, 0.83], [9.5, 3.26, 4.44], [8.9, 7.98, 7.46], [8.11, 4.09, 2.26], [5.22, 9.05, 7.72], [2.64, 9.81, 2.79], [6.27, 10.98, 0.36], [2.14, 7.8, 1.38], [5.47, 3.35, 7.81], [3.78, 0.46, 0.81], [0.11, 10.12, 2.41], [0.92, 8.28, 4.62], [9.61, 4.13, 6.93], [1.34, 7.49, 7.45], [5.84, 7.53, 5.81]], "Ta": [[0.61, 0.36, 6.94], [9.71, 10.08, 1.55], [0.07, 3.89, 11.28], [11.07, 4.14, 3.66], [10.84, 8.23, 7.72], [1.36, 6.66, 5.51], [5.13, 10.98, 8.64], [7.98, 4.7, 4.1], [4.92, 6.4, 4.62], [8.97, 2.43, 6.31], [6.69, 3.05, 9.12], [9.78, 7.3, 10.7], [8.76, 5.66, 7.71], [8.12, 10.35, 4.76], [2.14, 11.13, 1.39], [7.08, 8.38, 8.21], [3.84, 8.22, 2.3], [5.5, 1.39, 0.52], [6.64, 9.14, 11.19], [5.3, 9.43, 5.72], [4.05, 4.48, 1.32], [7.59, 4.49, 0.48], [2.08, 5.8, 8.44], [1.89, 6.46, 0.15]]}}, "density": {"method": "The volume that VASP's r²SCAN+rVV10 gave after the learned potential's quench.", "known_error": "It was 4% from the measured density (root mean square) in 45 oxide glasses and dense films.", "g_per_cm3": 6.57}, "thermal_conductivity": {"method": "Calculated by the harmonic theory of Allen and Feldman, in r²SCAN+rVV10 without spin, by our plane-wave PAW DFT code. That relaxed the cell's atoms again at its volume, to 0.003 eV/Å, and found its force constants by perturbation theory, at 500 eV and Γ. They were interpolated to 4×4×4 wavevectors, with the long-ranged forces of the Born charges. A mode's diffusivity sums its couplings to the others by the heat flux, and we gave that sum's delta function a Gaussian's standard deviation of 1.1 meV, which is four spacings of the lower half of the modes. The modes have Bose–Einstein statistics, and the structure is frozen at every temperature. Anharmonicity, the long free paths of sound waves, any electrons' heat and a film's interfaces are left out.", "known_error": "It usually reads low, and it failed its check on films. For about 55 bulk oxide glasses at room temperature, it gave a median 0.8 of the measured value, and 0.65 to 1.1 for eight in ten. About a quarter of those were measured as diffusivities, which we multiplied by our own heat capacities. For 19 oxide and nitride films the median was 0.8 too, but that range was 0.5 to 1.6, and it predicted the changes between one laboratory's films no better than assuming none. In–Zn and In–Ga–Zn oxides read 0.45 to 0.75, and no oxide of Hf or Zr could be checked. Other temperatures are nearly unchecked, and the cold values can be much lower still, as Si₃N₄'s was at 100 K.", "at_300_k_w_per_m_k": 0.666, "along_x_y_and_z_at_300_k_w_per_m_k": [0.641, 0.638, 0.719], "by_temperature_w_per_m_k": {"100 K": 0.336, "150 K": 0.457, "200 K": 0.547, "250 K": 0.614, "300 K": 0.666, "400 K": 0.736, "500 K": 0.777, "600 K": 0.804}}, "dielectric_response": {"method": "Perturbation theory in r²SCAN+rVV10 by our DFT code, on a shifted 2×2×2 mesh, with the ions' part from the harmonic modes at Γ. One soft mode can dominate that part in a cell.", "known_error": "These weren't themselves checked against measurements. In 356 oxide cells both constants were a median 2% above those of a method in VASP, whose static constant erred by about 25% against measured oxides. That one was 1.6 to 1.8 times too high for five of nine films with much La or Zr, and only 0.4 to 0.6 of the four highest measured constants, those of Nb₂O₅, SrTa₂O₆, LaLuO₃ and a bismuth borate.", "electronic_dielectric_constant": 3.81, "static_dielectric_constant": 16.1, "mean_born_charges_e": {"Al": 3.18, "O": -2.28, "Ta": 5.79}}, "run_times": ["r²SCAN+rVV10 relaxation, perturbation theory with a field and Allen–Feldman sums in our DFT code (104 atoms): 610 s on 16 vCPUs (AMD EPYC)."]}